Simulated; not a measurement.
{"formula": "MgV2I6", "space_group": "C2/m", "property": "orbital make-up of the electronic states", "method": {"name": "r²SCAN+U+rVV10 (U = 1 eV on V), with Löwdin's projections of the states", "program": "our DFT code", "known_error": "In our tests on eleven compounds of Cr to Ni, VASP's U, which acts on other orbitals than our DFT code's, gave the d states 1 to 9 points more of the valence edge, in one made the lowest empty state another band's, and moved the d states' centre up by up to 0.4 eV and the anion's p down by up to 0.6 in the five where those were compared, while another choice of orbitals often changes a share by 10 to 60% of itself."}, "notes": ["Our DFT code projects the states on free atoms' orbitals, made orthogonal by Löwdin's method, and our own script averages over energy, so counts and shares are approximate.", "A shell's centre is the mean energy of the middle 80% of its filled states, over all its element's atoms, and its marks are the means around their 10% and 90% points. Its count includes its share of the bonds, so a formally empty shell has one too.", "Energies are from the valence-band top, and states are counted down to −17 eV. A shell may have gaps between its marks, so its centre is a mean and needn't be a level. Weight in a distant band can pull a mark far out, and the centre too.", "The U lowers the filled states of the shell that it acts on and raises the empty ones, so these figures depend on its size.", "The shares of the highest filled and the lowest empty state are means over any states that are degenerate with them. Those within 0.3 eV can differ, since a flatter band nearby can outweigh that state.", "The rest of the states lies in shells that aren't named, such as most elements' outer s, or in no orbital, as between the atoms. Most metals' empty p shells aren't projected on, so their neighbours' counts and shares take in part of that weight.", "These states are calculated without spin–orbit coupling, which would split I 5p.", "The remaining notes are on the crystal's structure and ground state.", "In our tests on five chlorides and bromides, the gap in r²SCAN with a U was up to 1.5 eV too narrow.", "r²SCAN+U+rVV10 can choose the wrong magnetic order, or give one to a crystal that really has none."], "structure": {"cell": {"a": 18.047, "b": 4.116, "c": 8.313, "beta": 104.12}, "sites": [["Mg", "2a", 0, 0, 0], ["V", "4i", 0.3335, 0, 0.6668], ["I", "4i", 0.1662, 0, 0.0925], ["I", "4i", 0.1699, 0, 0.5748], ["I", "4i", 0.4974, 0, 0.7512]], "relaxed_in": "r²SCAN+U+rVV10 (U = 1 eV on V)", "starting_structure": "a calculated one from the Alexandria database"}, "values": {"filled_shells": {"V 3d": {"electrons_per_atom": 3.7, "centre_eV": -0.76, "lower_mark_eV": -2.9, "upper_mark_eV": -0.1}, "I 5p": {"electrons_per_atom": 5.5, "centre_eV": -2.4, "lower_mark_eV": -3.9, "upper_mark_eV": -1.2}}, "shares_within_0.3_eV_of_the_valence_band_top_percent": {"V 3d": 82, "I 5p": 16, "the rest": 2}, "shares_within_0.3_eV_of_the_conduction_band_bottom_percent": {"V 3d": 76, "I 5p": 18, "the rest": 6}, "shares_of_the_highest_filled_state_percent": {"V 3d": 76, "I 5p": 23, "the rest": 1}, "shares_of_the_lowest_empty_state_percent": {"V 3d": 77, "I 5p": 15, "the rest": 8}}, "ground_state": {"method": "r²SCAN+U+rVV10", "program": "our DFT code", "energy_above_hull_meV_per_atom": 0, "magnetic_order": "antiferromagnetic"}, "run_times": {"this_property": ["Our DFT code, r²SCAN+U+rVV10 single point with density of states (18 atoms, 54 k-points, 392-point k-mesh for the density of states, spin-polarised): 2.6 min on 16 vCPUs (Intel Xeon)."]}}